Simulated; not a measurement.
{"formula": "PdCrTe4", "space_group": "P2/m", "property": "relaxed structure and formation energy", "method": {"name": "r²SCAN+rVV10", "program": "dft", "known_error": "On layered crystals in our tests, it missed measured formation enthalpies by 0.08 eV per atom and volumes by 1.9% on average. Its competing phases and elements may have used one too. Put on one zero, their energies agreed within 0.13 meV per atom in nine of ten, but about one magnetic run in fifty ended in another state."}, "notes": ["A learned potential took the relaxation's first steps, and DFT finished it. No distortion of lower symmetry was looked for, except any that an order of spins or orbitals brings, so the crystal may be unstable against one.", "The values with spin–orbit coupling rest on a further run, with no atom moved and the spins started along c. All the others leave it out.", "The hull is built from a list of measured and predicted phases of these elements, in the same method. Most of those were relaxed by a learned potential and then loosely by DFT, which in a few left the potential's cell as it was.", "In our tests the cohesive energies of 22 transition metals missed by 0.4 eV per atom on average, and a compound carries its elements' errors in proportion.", "The states at the Fermi level are averaged over about 0.1 eV.", "A label such as Te1 counts that element's sites, in the structure's order.", "Our list of phases has no other structure of this formula, so none was compared.", "r²SCAN+rVV10 can give a metal moments that are too large, or that the real one lacks, and can choose the wrong order."], "structure": {"cell": {"a": 5.559, "b": 4.017, "c": 6.85, "beta": 90.1}, "sites": [["Pd", "1a", 0, 0, 0], ["Cr", "1f", 0, 0.5, 0.5], ["Te", "2m", 0.2645, 0, 0.6614], ["Te", "2n", 0.2477, 0.5, 0.1637]], "relaxed_in": "r²SCAN+rVV10", "before_relaxation": {"source": "a calculated one, made by putting other elements into a structure from the Materials Project or the Crystallography Open Database and relaxing it with the learned potential PET-OMat", "space_group": "P2/m", "cell": {"a": 5.725, "b": 4.02, "c": 6.8, "beta": 90.83}, "sites": [["Pd", "1a", 0, 0, 0], ["Cr", "1f", 0, 0.5, 0.5], ["Te", "2m", 0.258, 0, 0.6615], ["Te", "2n", 0.2485, 0.5, 0.1688]]}}, "values": {"formation_energy_eV_per_atom": -0.352, "energy_above_hull_meV_per_atom": 14, "cohesive_energy_eV_per_atom": 3.39, "band_gap_eV": 0.0, "states_at_fermi_level_per_eV_per_atom": 0.33, "unenhanced_sommerfeld_coefficient_mJ_per_K2_per_mol_of_atoms": 0.78, "density_g_per_cm3": 7.26, "volume_Å3_per_atom": 25.49, "magnetic_order": "antiferromagnetic", "kind_of_order_is_decided_in_this_method": true, "net_moment_μB_per_formula_unit": 0.0, "formation_energy_with_spin_orbit_eV_per_atom": -0.351, "band_gap_with_spin_orbit_eV": 0.0, "states_at_fermi_level_with_spin_orbit_per_eV_per_atom": 0.28, "dimensions_of_bonding": 2, "is_polar": false, "nearest_neighbours_Å": {"Pd–Te": 2.68, "Cr–Te": 2.69}, "neighbours": {"Pd": "6 Te (4 at 2.68 and 2 at 2.75 Å) [PdTe₆ octahedron, angles 83 to 97°]", "Cr": "6 Te (2 at 2.69 and 4 at 2.72 Å) [CrTe₆ octahedron, angles 85 to 95°]", "Te1": "2 Cr at 2.72 Å and 1 Pd at 2.75 Å", "Te2": "2 Pd at 2.68 Å and 1 Cr at 2.69 Å"}, "shortest_distances_of_other_pairs_Å": {"Pd–Cr": 3.97}, "lowest_mixture_of_other_formulas": [{"formula": "PdTe2", "space_group": "P-3m1", "share_of_atoms": 0.5, "formation_energy_eV_per_atom": -0.349, "structure_is_from": "the Materials Project"}, {"formula": "Cr5Te8", "space_group": "C2/m", "share_of_atoms": 0.433, "formation_energy_eV_per_atom": -0.442, "structure_is_from": "the Materials Project"}, {"formula": "Te", "share_of_atoms": 0.067}], "energy_above_that_mixture_meV_per_atom": 14}, "notes_on_the_results": {"notes": ["Through its 6 Te, Pd shares edges with 2 Pd and 4 Cr. Through its 6 Te, Cr shares edges with 4 Pd and 2 Cr.", "The strongest bonds, judged by their lengths, form layers, and the shortest contact between those is Te–Te at 3.43 Å.", "The formation energy is relative to fcc Pd (ferromagnetic in r²SCAN+rVV10, unlike the real metal; the moments lower that metal by about 10 meV per Pd atom), antiferromagnetic bcc Cr and trigonal Te."]}, "run_times": {"relaxation_and_ground_state": ["r²SCAN+rVV10 single point, 5 runs (6 atoms): from 15 s (210 k-points, light settings) to 22 s (210 k-points, spin-polarised, light settings) on 4 vCPUs (AMD EPYC), summing to 94 s.", "r²SCAN+rVV10 single point, 10 runs (spin-polarised, light settings): from 7 s (6 atoms, 224 k-points) to 16 s (12 atoms, 120 k-points) on 16 vCPUs (AMD EPYC), summing to 1.7 min.", "r²SCAN+rVV10 relaxation, 4 runs (spin-polarised): from 26 s (6 atoms, 240 k-points, 8 steps) to 65 s (12 atoms, 144 k-points, 8 steps) on 16 vCPUs (AMD EPYC), summing to 2.9 min.", "r²SCAN+rVV10 single point with band energies (12 atoms, 294 k-points, bands at 214 k-points, spin-polarised): 75 s on 16 vCPUs (AMD EPYC).", "r²SCAN+rVV10 single point with density of states (12 atoms, 72 k-points, 576-point k-mesh for the density of states, spin-polarised): 30 s on 16 vCPUs (AMD EPYC).", "r²SCAN+rVV10+SOC single point with density of states (12 atoms, 72 k-points, 576-point k-mesh for the density of states): 6.5 min on 16 vCPUs (AMD EPYC).", "Together these used 3.5 vCPU-hours."]}}